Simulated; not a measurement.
{"step": "AlH(CH3CH(CH3)O)* → Al(CH3CH(CH3)O)* + H*", "face": "Al₃Ti(110)", "about": "Part of a network of reactions for the thermal atomic layer deposition of Al3Ti on itself. The slab was cut from the crystal at rev-vdW-DF2's lattice (a = 3.833, c = 8.610 Å), and is 8.1 Å thick, with its lowest 57% of atoms held and Al outermost. In rev-vdW-DF2 it had the lowest surface energy of 23 endings of 9 low-index faces that aren't polar, each in its smallest cell, at chemical potentials midway between those of the film's equilibria with its two neighbouring solids. In rev-vdW-DF2's tests of this slab with Cl, CO and an adatom, a finer k-mesh than the energies' moved an energy of adsorption by up to 0.03 eV (1.9%), a wider cell (where the site was the same) by 0.007 eV (0.5%), and more held layers by 0.07 eV (4.5%), where the percentages are of those energies' mean size.", "method": "Plane-wave PAW DFT in our DFT code. rev-vdW-DF2 made the structures and vibrations, from starts that learned potentials proposed, and r²SCAN+rVV10, optB88-vdW and RPBE are single points on those structures. optB88-vdW is close kin to rev-vdW-DF2, so their agreement shows little, and RPBE has no dispersion, so it binds large fragments too weakly. A star marks what is adsorbed. Each fragment is alone in its cell on a clean face, where a film that grows is crowded and rough. Energies are electronic, with no zero-point energy unless they say so. The slab is Al66Ti18, with its lowest 48 atoms held, in a cell of 1.40 nm² by 25 Å, with a dipole correction. Its k-mesh is 2×2 shifted for structures and 3×3 shifted for energies, which are extrapolated from a Gaussian smearing of 0.2 eV. Each energy had a search for lower electronic states. rev-vdW-DF2's also tested for a magnet, and the other methods have spin only where it found one. Wavenumbers are with the slab held still, so by the reduced mass the stretch of a bond to one of its atoms is too low, by up to about half where that atom is much the lighter. Reactants and products are each at their lowest found, and apart, from runs that aren't among those timed here. Atoms count as bonded within 1.22 times the sum of their covalent radii plus 0.1 Å, and hollows of different stacking aren't told apart.", "search": "The learned potential PET-MAD began 18 scans and 40 guesses with the bonds half made, and refined the lowest, which it also tried at 24 other places. Another learned potential climbed from 32 copies of the lowest tops. DFT tried 5 of the lowest paths, and a lower one may exist. Moves between sites and conformers are taken to be faster than the step. One calculator jumped between all these structures, which is the likely cause of any warning on its trajectory's energy.", "known_errors": ["Against 15 barriers of small molecules on Ru, Rh, Ir and NiAl, derived from measurements (three are those of functionals that match molecular beams, one of them RPBE), the mean absolute error was 0.41 eV (46% of the mean size) in rev-vdW-DF2, 0.50 (55%) in r²SCAN+rVV10, 0.35 (39%) in optB88-vdW and 0.16 (18%) in RPBE. On average rev-vdW-DF2 put the 7 from the gas 0.56 eV (77%) too low, the 5 splittings on the surface 0.29 eV (31%) too low and the 3 recombinations 0.28 eV (22%) too high. In rev-vdW-DF2, 29 differences between them of over 0.2 eV (0.87 on average) were 58% off, and 86% had the right sign. So rev-vdW-DF2 missed our pass mark (0.2 eV and 25%, with differences under 50% off and 85% right in sign). RPBE met it. Trends between faces are barely tested. No measured case had a halogen, a precursor or a large ligand, or was on Mo or a silicide.", "In all 26 whole reactions that were checked against tabulated enthalpies (of metal halides, carbonyls and RuO₄), all four methods put the way from the gaseous precursor to the film too far uphill, by a mean 1.6 to 1.9 eV a molecule (47% to 57% of the mean size). Their spread doesn't show this error, and how it's shared among the steps is unknown.", "A random 162 steps were searched again on PET-MAD alone, about three times as hard and from another seed. In rev-vdW-DF2 its top was over 0.1 eV lower (about 14% of a typical barrier) in 24, and that much higher in 11. Only 10 of the lower ones were converged saddles that lead to the products, and those were at most 0.5 eV lower.", "As a test of the program alone, VASP made r²SCAN+rVV10 single points on the same structures for 1099 steps of smaller fragments without spin. Its barriers differed from our DFT code's by a mean 0.004 eV (0.6% of their mean size), and by at most 0.03."], "outcome": "The top is a saddle that was converged on DFT's forces, with a negative curvature along its mode. DFT relaxations from its two sides gave the structures before and after it. Those could stop at 0.05 eV/Å, so either may be a shelf and no true minimum.", "top_above_the_reactants_eV": {"rev-vdW-DF2": 0.86, "r²SCAN+rVV10": 0.9, "optB88-vdW": 0.89, "RPBE": 0.68, "range": "0.22 eV, 26% of their mean size (0.04 eV without RPBE)"}, "reaction_energy_eV": {"rev-vdW-DF2": 0.54, "r²SCAN+rVV10": 0.55, "optB88-vdW": 0.61, "RPBE": 0.44, "range": "0.17 eV, 32% of their mean size (0.07 eV without RPBE)", "signs": "agree"}, "rates": {"about": "By transition-state theory, at kT/h over the highest in free energy of the top and the two sides, with no tunnelling, diffusion or count of equivalent paths. Where two fragments meet, a constant is per site, and is to be multiplied by both coverages. The adsorbate's atoms vibrate harmonically on a rigid slab, with imaginary modes and those under 50 cm⁻¹ raised to that, which understates the entropy of what is loosely bound.", "°C": [200, 300, 400], "forward": {"rev-vdW-DF2_zero_point_change_to_the_top_eV": -0.06, "rev-vdW-DF2_prefactor_over_the_top_at_300_°C_per_s": "3.8e+13", "log10_rate_constant_per_s": {"rev-vdW-DF2": [5.0, 6.6, 7.7], "r²SCAN+rVV10": [4.6, 6.2, 7.3], "optB88-vdW": [4.7, 6.3, 7.4], "RPBE": [6.9, 8.2, 9.0], "range": [2.3, 2.0, 1.7], "range_without_RPBE": [0.4, 0.4, 0.4]}}, "backward": {"rev-vdW-DF2_zero_point_change_to_the_top_eV": -0.05, "rev-vdW-DF2_prefactor_over_the_top_at_300_°C_per_s": "1.1e+13", "log10_rate_constant_per_s": {"rev-vdW-DF2": [10.1, 10.7, 11.1], "r²SCAN+rVV10": [9.7, 10.4, 10.8], "optB88-vdW": [10.4, 10.9, 11.3], "RPBE": [10.9, 11.3, 11.6], "range": [1.2, 0.9, 0.8], "range_without_RPBE": [0.7, 0.5, 0.5]}}}, "in_rev-vdW-DF2": {"apart": {"AlH(CH3CH(CH3)O)*": "Al to 4 Al and 1 Ti; O to 1 Al", "Al(CH3CH(CH3)O)*": "Al to 4 Al and 1 Ti", "H*": "H to 2 Al and 1 Ti"}, "along_the_path": {"before": {"eV_against_the_top_on_the_structures_mesh": -0.31, "parting_Al1–H13_Å": 1.85, "bonded": "Al to 4 Al and 1 Ti; H to 1 Al"}, "top": {"eV_against_the_top_on_the_structures_mesh": 0.0, "parting_Al1–H13_Å": 2.57, "bonded": "Al to 4 Al and 1 Ti; H to 1 Al"}, "after": {"eV_against_the_top_on_the_structures_mesh": -0.07, "parting_Al1–H13_Å": 2.82, "bonded": "Al to 4 Al and 1 Ti; H to 2 Al"}}, "at_the_top": {"bonds_to_the_slab_Å": {"Al1–Ti(s)": [2.53], "Al1–Al(s)": [2.86, 2.88, 2.92, 2.95], "H13–Al(s)": [1.69]}, "own_bonds_Å": {"C2–C6": 1.52, "C6–C8": 1.52, "Al1–O12": 1.69, "C6–O12": 1.42}, "bader_charge_e": -0.86, "bader_charges_e": {"Al1": 0.74, "C2": 0.02, "C6": 0.55, "C8": 0.02, "O12": -1.38}, "work_function_eV": {"clean": 4.3, "with_it": 4.15}, "d_band_centre_of_the_bonded_atoms_when_clean_eV": 1.23, "largest_move_of_a_slab_atom_Å": 0.21, "wavenumbers_cm-1": "341i 18 19 49 51 87 136 177 192 242 276 354 410 478 482 655 843 895 910 1013 1115 1136 1149 1316 1326 1342 1358 1424 1428 1433 1437 1448 2891 2915 2922 2987 2995 3014 3018", "structure_Å": "Al1 0.00 0.00 1.24; C2 1.97 0.92 4.02; H3 2.37 -0.10 4.05; H4 2.35 1.41 3.11; H5 2.36 1.47 4.89; C6 0.45 0.90 4.01; H7 0.09 0.41 4.94; C8 -0.15 2.30 3.94; H9 -1.25 2.25 3.89; H10 0.14 2.90 4.82; H11 0.22 2.83 3.04; O12 -0.02 0.10 2.94; H13 0.38 -2.53 1.46; Ti(s) -0.05 0.04 -1.29; Al(s) -1.38 -2.18 0.01; Al(s) 1.36 2.24 -0.05; Al(s) 1.38 -2.27 0.14; Al(s) -1.43 2.23 -0.04"}}, "run_times": ["a search for a fragment's poses with the learned potential PET-MAD (97 atoms): 600 s on 16 vCPUs (AMD EPYC).", "a search for a step's saddles with the learned potential PET-MAD (97 atoms): 1,678 s on 16 vCPUs (Intel Xeon).", "rev-vdW-DF2 search for a saddle and its ends in our DFT code, with the learned potential PET-MAD choosing the steps, 2 runs (97 atoms): 263 to 690 s each on 16 vCPUs (AMD EPYC).", "rev-vdW-DF2 relaxation of a slab in our DFT code (84 atoms): 22 s on 16 vCPUs (AMD EPYC).", "rev-vdW-DF2 single point on a slab in our DFT code, with a search for lower electronic states, 3 runs (84 to 97 atoms): 16 to 228 s each on 16 vCPUs (AMD EPYC).", "r²SCAN+rVV10 single point on a slab in our DFT code, with a search for lower electronic states, 2 runs (84 to 97 atoms): 87 to 144 s each on 16 vCPUs (AMD EPYC).", "optB88-vdW single point on a slab in our DFT code, with a search for lower electronic states, 2 runs (84 to 97 atoms): 23 to 36 s each on 16 vCPUs (AMD EPYC).", "RPBE single point on a slab in our DFT code, with a search for lower electronic states, 2 runs (84 to 97 atoms): 21 to 114 s each on 16 vCPUs (AMD EPYC, Intel Xeon).", "searches for saddles and their ends with a learned potential, and not DFT (97 atoms): 25 s on one shared H100.", "rev-vdW-DF2 force constants of an adsorbate by finite differences in our DFT code, 3 runs (97 atoms): 269 to 616 s each on 16 vCPUs (AMD EPYC, Intel Xeon)."]}